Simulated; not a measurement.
{"material": "amorphous SiO₂/largely crystalline HfO₂ with an oxide layer of 50% Ta and 50% Y, at 3.6×10¹⁴ cations/cm²", "family": "thinner and thicker dipole layers between amorphous silica and largely crystalline hafnia", "design": {"dopant": "Y", "codopant": "Ta", "share": 50, "cations": 4}, "added_cations_1e14_per_cm2": {"Ta": 1.81, "Y": 1.81}, "method": "Learned potentials made this structure. NEP89 quenched the two films, and PET-MAD relaxed them, and then, with every mass set to 25 u, melted the middle of the stack at 5000 K, held it at 3200 K for 4.5 ps, cooled it to 1400 K in 9 ps and then to 100 K, and relaxed it. r²SCAN at 500 eV (PAW, Γ point, dipole correction) then relaxed it for up to 12 steps, towards 0.12 eV/Å. Atoms tagged 0 stayed where the potentials put them, and those tagged 2 moved as one body. The undoped stacks' and crystalline oxides' values were calculated beforehand in the DFT code, with the same PAW files. A threshold shift is the vacuum step of a blank, which is the same stack with a layer of HfO₂, less this stack's. The blank's layer has as many cations as this one. What HSE06 adds to the blank is taken from a blank with eight. No cell was tested for whether bonds still join the silica to the hafnia.", "check_against_measurements": "At this dose the method failed its check. With La, Al and Y, mean shifts from the blank were 0.165 V off, where predicting no shift gives 0.166, though the three came out in the measured order. From the stack with no layer, which wasn't the check's zero, they were 0.05 V off. The measured values were interpolated or scaled from other doses, and the other elements and quantities are unchecked at this one. Measured with Ta alone, in other stacks: about +0.1 V from a cap of unknown dose (Sato et al., VLSI Symposium 2008). Measured with Y alone, in other stacks: −0.14 V for 0.1 nm of its oxide, and −0.22 V for 0.7 nm (Zheng et al., IEEE Transactions on Electron Devices, 2022).", "limits": "There is no silicon channel, gate metal or fixed charge, and the layer was put at the interface by hand. The potentials have no explicit long-range electrostatics. PET-MAD's energies favour large dipoles more than r²SCAN's do, so it probably exaggerates differences between layers. The slab's free faces can set its gap. The melt's height is fixed by an assumed volume for each oxide, which the added thickness mostly repeats.", "note": "This is one small glass. Its step scatters from glass to glass by 0.6 to 1.2 V, depending on the layer, so only the mean of many is a prediction. A state's shares are as the DFT code divides it among the atoms, and another division would give other shares.", "zero_of_the_shifts": "The blank only adds HfO₂ to HfO₂, which should shift nothing, yet its vacuum step lies 0.21 ± 0.05 V from that of the stack with no layer, for an unknown cause. So the zero of these shifts is unsure by about that much, and those from the blank were mostly more negative than the measured ones. This layer's mean shift is negative from the blank and positive from the stack with no layer, so the calculation doesn't show which way it moves a threshold.", "threshold_shift_of_all_cells_V": {"mean": -0.13, "standard_error": 0.082, "cells": 127, "mean_from_the_stack_with_no_layer": 0.084}, "r2SCAN": {"vacuum_step_hafnia_less_silica_eV": -2.297, "slab_gap_eV": 3.985, "highest_filled_state_shares": {"O": 0.95, "Si": 0.02, "Hf": 0.01, "Ta": 0.01, "Y": 0.01}, "lowest_empty_state_shares": {"O": 0.42, "Si": 0.0, "Hf": 0.52, "Ta": 0.06, "Y": 0.0}, "threshold_shift_V": 0.565, "largest_force_left_eV_per_angstrom": 0.102, "dopants": {"Ta": {"effective_coordination_number": 4.87, "oxygen_bond_angstrom": 1.941, "share_of_its_oxygens_on_Si": 0.27, "share_of_its_oxygens_on_Hf": 0.73}, "Y": {"effective_coordination_number": 4.58, "oxygen_bond_angstrom": 2.227, "share_of_its_oxygens_on_Si": 0.3, "share_of_its_oxygens_on_Hf": 0.7}}, "Si_O_Si_bridges": 43, "oxygens_on_one_Si": 10, "O_O_bonds": 0}, "structure_from_the_learned_potentials": {"cell_angstrom": [10.5, 10.5, 28.0], "elements": "O O O O Si O O Si Si Si O O Si O O O O Si Si O O O O O Si Si O Si O O O O O Si Si Si O Si Si Si Si O O O O O O Si O O O O O O O O O O Si Si Si O O Si O O Si O O O Si O O O O O Hf O O Hf O O O O Hf O O O O O O O Hf O Hf O Hf O O Hf O O Hf Hf Hf Hf O Hf Hf O O Hf O O Hf O O O O O O Hf Hf O Hf O O O O O Hf Hf Hf O O Hf O Hf O O Hf O O O O O O O Ta Y O Ta O O O Y", "tags": "101101000001100010010001011001010111111110001101100101011110111010010001211112222122122111112211122211121112211212122121211121121212222212211222111111111111", "positions_angstrom": [[6.402, 4.184, 11.875], [8.428, 9.501, 7.364], [1.228, 2.583, 9.559], [2.722, 7.224, 9.741], [6.46, 1.243, 5.887], [4.877, 7.984, 15.621], [7.334, 5.438, 5.604], [0.918, 10.482, 6.401], [5.293, 10.36, 8.132], [8.407, 6.592, 6.062], [3.147, 2.494, 5.97], [9.057, 5.704, 16.629], [6.545, 7.998, 11.063], [2.041, 4.934, 5.94], [6.105, 4.55, 7.854], [6.341, 0.931, 7.48], [5.272, 10.483, 9.739], [0.314, 2.493, 8.214], [7.405, 8.448, 8.059], [2.07, 9.927, 9.934], [0.814, 1.424, 7.124], [8.409, 8.034, 5.232], [5.873, 8.886, 7.67], [4.742, 5.465, 9.797], [0.693, 5.272, 6.808], [3.878, 6.527, 10.62], [6.588, 9.459, 11.822], [3.574, 0.929, 6.015], [9.287, 2.164, 8.607], [5.002, 2.966, 10.02], [3.861, 0.274, 7.491], [3.479, 9.872, 12.32], [2.281, 0.068, 5.503], [0.692, 9.489, 9.201], [5.316, 3.002, 11.659], [1.468, 5.312, 11.992], [5.374, 6.036, 13.488], [1.183, 6.769, 9.508], [9.131, 1.276, 9.962], [0.388, 2.313, 15.289], [2.12, 10.161, 11.547], [7.872, 6.982, 7.555], [10.147, 10.115, 5.453], [5.003, 0.852, 5.217], [4.957, 7.658, 11.001], [0.193, 8.021, 9.618], [0.218, 3.897, 7.473], [6.307, 0.313, 10.955], [1.718, 1.209, 11.783], [9.927, 5.966, 6.037], [1.153, 6.205, 8.036], [7.261, 6.772, 11.827], [7.592, 0.254, 5.227], [0.444, 9.575, 17.323], [3.555, 4.084, 7.981], [7.633, 0.869, 10.237], [4.137, 3.16, 12.764], [5.837, 1.483, 11.954], [0.891, 2.428, 11.163], [6.264, 4.364, 6.222], [6.743, 5.528, 12.763], [10.022, 10.468, 9.682], [0.712, 5.702, 10.61], [4.898, 4.13, 8.894], [9.787, 2.101, 11.211], [6.743, 2.852, 5.772], [3.355, 4.049, 6.355], [1.278, 3.71, 12.06], [0.94, 9.397, 7.605], [4.732, 4.597, 5.667], [8.635, 9.6, 5.754], [7.346, 8.308, 9.675], [4.641, 9.585, 20.967], [3.279, 9.698, 17.082], [9.936, 0.983, 15.297], [3.482, 4.317, 19.112], [4.785, 4.146, 17.503], [7.41, 0.839, 22.727], [2.112, 9.583, 20.761], [0.87, 2.585, 22.35], [7.409, 7.841, 22.739], [5.672, 2.321, 18.132], [7.409, 4.334, 22.733], [4.966, 4.339, 22.776], [3.496, 2.975, 14.61], [4.966, 7.833, 22.778], [4.645, 2.587, 20.962], [8.82, 7.835, 19.125], [6.508, 7.476, 18.135], [8.667, 4.327, 19.203], [6.758, 4.594, 17.627], [7.84, 5.122, 13.84], [6.114, 2.586, 22.356], [9.888, 9.585, 20.97], [7.579, 2.698, 18.655], [0.943, 4.409, 18.715], [1.776, 2.65, 18.608], [4.968, 0.838, 22.778], [7.361, 6.094, 20.778], [6.113, 9.585, 22.359], [3.043, 5.768, 11.82], [0.692, 2.243, 16.907], [4.661, 8.108, 17.557], [0.864, 6.086, 22.352], [7.512, 9.348, 18.6], [1.892, 9.794, 18.625], [3.214, 0.898, 19.039], [3.526, 7.836, 21.247], [6.109, 6.086, 22.359], [8.446, 2.308, 16.966], [3.068, 7.902, 19.015], [8.774, 7.837, 21.26], [1.736, 2.155, 14.466], [7.359, 9.587, 20.774], [0.378, 5.72, 15.36], [4.643, 6.088, 20.959], [10.222, 4.339, 22.78], [8.43, 0.794, 19.077], [2.163, 7.839, 22.725], [1.734, 9.761, 14.686], [9.89, 6.089, 20.966], [2.206, 5.916, 18.564], [4.414, 0.926, 17.299], [1.332, 6.452, 16.918], [3.529, 4.337, 21.244], [8.366, 9.887, 16.945], [3.286, 2.727, 17.054], [2.116, 2.588, 20.761], [4.472, 1.162, 15.295], [2.163, 4.333, 22.718], [4.078, 6.163, 14.913], [3.531, 0.836, 21.244], [8.777, 4.338, 21.259], [10.223, 0.837, 22.779], [9.892, 2.589, 20.966], [0.868, 9.583, 22.351], [0.619, 0.94, 18.919], [8.78, 0.837, 21.256], [2.163, 0.834, 22.715], [0.806, 6.072, 13.256], [8.11, 6.081, 18.338], [2.113, 6.092, 20.765], [10.22, 7.834, 22.783], [7.365, 2.592, 20.772], [5.045, 4.192, 15.508], [0.921, 9.14, 12.118], [5.657, 9.928, 18.017], [2.514, 4.814, 14.962], [1.112, 8.302, 13.814], [3.856, 9.662, 14.38], [4.015, 6.075, 17.244], [9.803, 0.597, 17.211], [10.142, 3.748, 15.022], [10.29, 7.598, 14.915], [2.84, 7.522, 14.071], [7.947, 4.077, 15.618]]}, "structure_after_r2SCAN": {"cell_angstrom": [10.5, 10.5, 28.0], "elements": "O O O O Si O O Si Si Si O O Si O O O O Si Si O O O O O Si Si O Si O O O O O Si Si Si O Si Si Si Si O O O O O O Si O O O O O O O O O O Si Si Si O O Si O O Si O O O Si O O O O O Hf O O Hf O O O O Hf O O O O O O O Hf O Hf O Hf O O Hf O O Hf Hf Hf Hf O Hf Hf O O Hf O O Hf O O O O O O Hf Hf O Hf O O O O O Hf Hf Hf O O Hf O Hf O O Hf O O O O O O O Ta Y O Ta O O O Y", "tags": "101101000001100010010001011001010111111110001101100101011110111010010001211112222122122111112211122211121112211212122121211121121212222212211222111111111111", "positions_angstrom": [[6.638, 4.144, 11.746], [8.428, 9.501, 7.364], [1.237, 2.594, 9.556], [2.799, 7.204, 9.734], [6.46, 1.243, 5.887], [5.361, 8.033, 15.528], [7.334, 5.438, 5.604], [0.918, 10.482, 6.401], [5.293, 10.36, 8.132], [8.407, 6.592, 6.062], [3.147, 2.494, 5.97], [9.55, 5.74, 16.596], [6.635, 7.972, 11.063], [2.041, 4.934, 5.94], [6.105, 4.55, 7.854], [6.341, 0.931, 7.48], [5.297, 10.468, 9.745], [0.314, 2.493, 8.214], [7.405, 8.448, 8.059], [2.149, 9.942, 9.916], [0.814, 1.424, 7.124], [8.409, 8.034, 5.232], [5.873, 8.886, 7.67], [4.814, 5.458, 9.792], [0.693, 5.272, 6.808], [3.957, 6.514, 10.615], [6.626, 9.429, 11.85], [3.574, 0.929, 6.015], [9.287, 2.164, 8.607], [5.059, 2.953, 10.002], [3.861, 0.274, 7.491], [3.667, 9.991, 12.218], [2.281, 0.068, 5.503], [0.759, 9.5, 9.206], [5.496, 3.001, 11.597], [1.596, 5.301, 12.009], [5.653, 5.967, 13.403], [1.247, 6.768, 9.513], [9.172, 1.265, 9.959], [0.871, 2.37, 15.306], [2.25, 10.208, 11.518], [7.872, 6.982, 7.555], [10.147, 10.115, 5.453], [5.003, 0.852, 5.217], [5.051, 7.616, 11.042], [0.283, 8.036, 9.658], [0.218, 3.897, 7.473], [6.361, 0.268, 10.936], [1.737, 1.215, 11.78], [9.927, 5.966, 6.037], [1.153, 6.205, 8.036], [7.447, 6.757, 11.751], [7.592, 0.254, 5.227], [1.007, 9.607, 17.373], [3.555, 4.084, 7.981], [7.695, 0.777, 10.207], [4.39, 3.23, 12.753], [5.972, 1.475, 11.931], [0.912, 2.435, 11.159], [6.264, 4.364, 6.222], [7.007, 5.462, 12.653], [10.107, 10.488, 9.703], [0.8, 5.739, 10.667], [4.898, 4.13, 8.894], [9.805, 2.109, 11.214], [6.743, 2.852, 5.772], [3.355, 4.049, 6.355], [1.33, 3.708, 12.063], [0.94, 9.397, 7.605], [4.732, 4.597, 5.667], [8.635, 9.6, 5.754], [7.386, 8.341, 9.673], [5.291, 9.639, 20.94], [3.836, 9.736, 17.055], [10.465, 1.017, 15.336], [4.122, 4.367, 19.091], [5.355, 4.171, 17.447], [8.06, 0.893, 22.7], [2.762, 9.637, 20.734], [1.52, 2.639, 22.322], [8.059, 7.895, 22.711], [6.251, 2.345, 18.048], [8.059, 4.388, 22.706], [5.616, 4.393, 22.748], [3.954, 3.005, 14.637], [5.616, 7.887, 22.751], [5.295, 2.641, 20.935], [9.399, 7.88, 19.104], [7.079, 7.528, 18.088], [9.262, 4.384, 19.173], [7.303, 4.644, 17.647], [8.116, 5.044, 13.718], [6.765, 2.64, 22.328], [10.538, 9.639, 20.943], [8.144, 2.767, 18.613], [1.586, 4.456, 18.734], [2.383, 2.694, 18.588], [5.618, 0.892, 22.751], [8.011, 6.148, 20.751], [6.763, 9.639, 22.332], [3.167, 5.721, 11.806], [1.217, 2.327, 16.921], [5.238, 8.156, 17.464], [1.514, 6.14, 22.324], [8.081, 9.388, 18.571], [2.504, 9.832, 18.608], [3.837, 0.945, 19.011], [4.177, 7.89, 21.22], [6.759, 6.14, 22.332], [8.982, 2.378, 16.936], [3.722, 7.953, 19.004], [9.424, 7.891, 21.233], [2.204, 2.198, 14.468], [8.009, 9.641, 20.747], [0.877, 5.772, 15.442], [5.294, 6.142, 20.932], [10.872, 4.393, 22.753], [9.048, 0.857, 19.047], [2.813, 7.893, 22.698], [2.235, 9.807, 14.686], [10.54, 6.143, 20.939], [2.836, 5.973, 18.549], [4.986, 0.947, 17.231], [1.89, 6.54, 16.967], [4.18, 4.391, 21.216], [8.946, 9.926, 16.944], [3.842, 2.752, 17.023], [2.766, 2.642, 20.734], [4.939, 1.167, 15.224], [2.813, 4.387, 22.691], [4.49, 6.215, 14.895], [4.182, 0.89, 21.217], [9.428, 4.392, 21.231], [10.873, 0.891, 22.751], [10.542, 2.643, 20.939], [1.518, 9.637, 22.324], [1.238, 0.993, 18.92], [9.43, 0.891, 21.228], [2.813, 0.888, 22.688], [1.1, 6.075, 13.344], [8.659, 6.131, 18.327], [2.764, 6.146, 20.738], [10.871, 7.888, 22.755], [8.015, 2.646, 20.745], [5.565, 4.209, 15.471], [1.153, 9.134, 12.178], [6.244, 9.964, 17.929], [2.967, 4.849, 15.047], [1.53, 8.353, 13.863], [4.331, 9.708, 14.194], [4.58, 6.116, 17.2], [10.384, 0.639, 17.248], [10.617, 3.796, 15.035], [10.791, 7.673, 15.058], [3.267, 7.551, 14.008], [8.433, 4.124, 15.542]]}, "run_times": ["melt and quench of 2 cells with the learned potential PET-MAD, 64 runs (156 atoms): 2,221 to 5,518 s each on 4 vCPUs (AMD EPYC, Intel Xeon).", "r²SCAN relaxation, 127 runs (156 atoms): 96 to 543 s each on 16 vCPUs (AMD EPYC, Intel Xeon).", "HSE06 single point, 4 runs (156 atoms): 345 to 803 s each on 16 vCPUs (AMD EPYC, Intel Xeon)."]}